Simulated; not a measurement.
{"formula": "Cr2FePd8", "space_group": "C2/m", "property": "relaxed structure and formation energy", "method": {"name": "r²SCAN", "program": "dft", "known_error": "On magnetic metals in our tests, it missed measured formation enthalpies by 0.08 eV per atom and volumes by 2% on average. Its competing phases and elements may have used any of our builds. Put on one zero, their energies agreed within 0.13 meV per atom in nine of ten, but about one magnetic run in fifty ended in another state."}, "notes": ["A learned potential took the relaxation's first steps, and DFT finished it. No distortion of lower symmetry was looked for, except any that an order of spins or orbitals brings, so the crystal may be unstable against one.", "The hull is built from a list of measured and predicted phases of these elements, in the same method. Most of those were relaxed by a learned potential and then loosely by DFT, which in a few left the potential's cell as it was.", "In our tests the cohesive energies of 22 transition metals missed by 0.4 eV per atom on average, and a compound carries its elements' errors in proportion.", "The states at the Fermi level are averaged over about 0.1 eV.", "A label such as Pd1 counts that element's sites, in the structure's order.", "Our list of phases has no other structure of this formula, so none was compared.", "r²SCAN puts the magnetic metals Cr, Fe and Co too low in energy beside many of their compounds, so one that has been made can seem unstable, most of all where that element is among its competing phases. In our tests, the formation energies of CoSb, Co₂P, Zr₂Co, HfCo₂, FeGe, FeSi and Cr₃Si lay about 0.1 to 0.2 eV per atom above measured ones, but those of Pt's alloys with Cr or Fe (CrPt₃, FePt, FePt₃ and Fe₃Pt) lay about as far below.", "r²SCAN can give a metal moments that are too large, or that the real one lacks, and can choose the wrong order."], "values": {"formation_energy_eV_per_atom": -0.145, "energy_above_hull_meV_per_atom": 19, "cohesive_energy_eV_per_atom": 4.18, "band_gap_eV": 0.0, "states_at_fermi_level_per_eV_per_atom": 0.79, "unenhanced_sommerfeld_coefficient_mJ_per_K2_per_mol_of_atoms": 1.86, "density_g_per_cm3": 10.46, "volume_Å3_per_atom": 14.6, "magnetic_order": "antiferromagnetic", "kind_of_order_is_decided_in_this_method": true, "net_moment_μB_per_formula_unit": 0.0, "dimensions_of_bonding": 3, "is_polar": false, "nearest_neighbours_Å": {"Cr–Pd": 2.68, "Fe–Pd": 2.68, "Pd–Pd": 2.72}, "neighbours": {"Cr": "10 Pd at 2.68 to 2.77 Å and 2 Cr at 2.83 Å [cuboctahedron]", "Fe": "12 Pd at 2.68 to 2.78 Å [cuboctahedron]", "Pd1": "3 Cr (2 at 2.70 and 1 at 2.71 Å), 1 Fe at 2.71 Å and 8 Pd at 2.73 to 2.85 Å [cuboctahedron]", "Pd2": "1 Fe at 2.68 Å, 3 Cr (1 at 2.68 and 2 at 2.77 Å) and 8 Pd at 2.73 to 2.77 Å [cuboctahedron]", "Pd3": "3 Cr (1 at 2.70 and 2 at 2.73 Å), 7 Pd at 2.72 to 2.75 Å and 2 Fe at 2.78 Å [cuboctahedron]", "Pd4": "9 Pd at 2.72 to 2.83 Å, 1 Cr at 2.72 Å and 2 Fe at 2.74 Å [cuboctahedron]"}, "shortest_distances_of_other_pairs_Å": {"Cr–Fe": 3.84, "Fe–Fe": 3.94}, "lowest_mixture_of_other_formulas": [{"formula": "CrPd3", "space_group": "Pm-3m", "share_of_atoms": 0.591, "formation_energy_eV_per_atom": -0.161, "structure_is_from": "the Materials Project"}, {"formula": "CrFe2Pd6", "space_group": "Fmmm", "share_of_atoms": 0.307, "formation_energy_eV_per_atom": -0.173, "structure_is_from": "Alexandria"}, {"formula": "Fe2Pd7", "space_group": "Fmmm", "share_of_atoms": 0.102, "formation_energy_eV_per_atom": -0.157, "structure_is_by_analogy": true}], "energy_above_that_mixture_meV_per_atom": 19}, "structure": {"cell": {"a": 13.858, "b": 3.94, "c": 6.122, "beta": 106.06}, "sites": [["Cr", "4i", 0.2752, 0, 0.3598], ["Fe", "2a", 0, 0, 0], ["Pd", "4i", 0.0949, 0, 0.4513], ["Pd", "4i", 0.1793, 0, 0.9145], ["Pd", "4i", 0.3605, 0, 0.813], ["Pd", "4i", 0.4565, 0, 0.2683]], "relaxed_in": "r²SCAN", "before_relaxation": {"source": "a calculated one from the Alexandria database", "space_group": "C2/m", "cell": {"a": 13.904, "b": 3.971, "c": 6.181, "beta": 106.38}, "sites": [["Cr", "4i", 0.277, 0, 0.3526], ["Fe", "2a", 0, 0, 0], ["Pd", "4i", 0.0976, 0, 0.4554], ["Pd", "4i", 0.179, 0, 0.9183], ["Pd", "4i", 0.357, 0, 0.8051], ["Pd", "4i", 0.4568, 0, 0.2686]]}}, "notes_on_the_results": {"notes": ["The formation energy is relative to antiferromagnetic bcc Cr, ferromagnetic bcc Fe and fcc Pd (ferromagnetic in r²SCAN, unlike the real metal; the moments lower that metal by about 10 meV per Pd atom)."]}, "run_times": {"relaxation_and_ground_state": ["The learned potential PET-OMat, first guess at the structure, which DFT may not use (11 atoms): 7 s on 4 vCPUs (AMD EPYC).", "r²SCAN single point (11 atoms, 72 k-points, spin-polarised): 25 s on 4 vCPUs (AMD EPYC).", "r²SCAN single point, 18 runs (spin-polarised): from 12 s (11 atoms, 360 k-points, light settings) to 68 s (22 atoms, 144 k-points, light settings) on 16 vCPUs, summing to 11 min.", "r²SCAN relaxation, 2 runs (spin-polarised, 5 steps): 35 s (11 atoms, 240 k-points) and 76 s (22 atoms, 120 k-points) on 16 vCPUs (Intel Xeon).", "r²SCAN single point with band energies (22 atoms, 280 k-points, bands at 218 k-points, spin-polarised): 3.6 min on 16 vCPUs (Intel Xeon).", "Together these used 4.4 vCPU-hours."]}}